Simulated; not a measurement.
{"formula": "LiAcO2", "space_group": "Cmcm", "property": "orbital make-up of the electronic states", "method": {"name": "r²SCAN, with Löwdin's projections of the states", "program": "our DFT code", "known_error": "In our tests on 61 crystals, our DFT code and VASP agreed within 0.05 eV on a centre and 1 point on a share nine times in ten, but another choice of orbitals often changes a share by 10 to 60% of itself, and typically moves a centre by 0.1 eV, or by 0.3 for an early metal's d and 0.7 for a metal's p."}, "notes": ["Our DFT code projects the states on free atoms' orbitals, made orthogonal by Löwdin's method, and our own script averages over energy, so counts and shares are approximate.", "A shell's centre is the mean energy of the middle 80% of its filled states, over all its element's atoms, and its marks are the means around their 10% and 90% points. Its count includes its share of the bonds, so a formally empty shell has one too.", "What a shell has below the lowest energy that is counted, as in the 2s bands of N, O and F, is left out, so its count can be short.", "Energies are from the valence-band top, and states are counted down to −12 eV. A shell may have gaps between its marks, so its centre is a mean and needn't be a level. Weight in a distant band can pull a mark far out, and the centre too.", "The shares of the highest filled and the lowest empty state are means over any states that are degenerate with them. Those within 0.3 eV can differ, since a flatter band nearby can outweigh that state.", "The rest of the states lies in shells that aren't named, such as most elements' outer s, or in no orbital, as between the atoms. Most metals' empty p shells aren't projected on, so their neighbours' counts and shares take in part of that weight.", "The d shell of Ac is wide enough to take in part of the neighbours' states, so its weight in the filled states can be too high.", "The f shell of Ac is empty in the free atom, so its count is mixed in from other states, and its weight in the filled states depends much on the projection.", "r²SCAN puts the empty f levels of Ac too low, so their share of the lowest empty states can be too high.", "The values leave out spin–orbit coupling.", "The remaining notes are on the crystal's structure and ground state.", "The gap in r²SCAN is typically 20 to 30% too narrow, by our tests."], "values": {"filled_shells": {"Ac 6d": {"electrons_per_atom": 1.1, "centre_eV": -2.01, "lower_mark_eV": -2.9, "upper_mark_eV": -1.1}, "Ac 5f": {"electrons_per_atom": 0.4, "centre_eV": -1.47, "lower_mark_eV": -2.7, "upper_mark_eV": -0.6}, "O 2p": {"electrons_per_atom": 4.9, "centre_eV": -1.48, "lower_mark_eV": -2.6, "upper_mark_eV": -0.5}}, "shares_within_0.3_eV_of_the_valence_band_top_percent": {"O 2p": 92, "Ac 5f": 2, "Ac 6d": 1, "the rest": 5}, "shares_within_0.3_eV_of_the_conduction_band_bottom_percent": {"Ac 6d": 86, "Ac 5f": 5, "O 2p": 3, "the rest": 6}, "shares_of_the_highest_filled_state_percent": {"O 2p": 92, "Ac 5f": 1, "the rest": 8}, "shares_of_the_lowest_empty_state_percent": {"Ac 6d": 88, "Ac 5f": 3, "O 2p": 2, "the rest": 7}}, "structure": {"cell": {"a": 3.53, "b": 11.077, "c": 5.58}, "sites": [["Li", "4c", 0, 0.1105, 0.25], ["Ac", "4c", 0, 0.3763, 0.25], ["O", "4a", 0, 0, 0], ["O", "4c", 0, 0.7092, 0.25]], "relaxed_in": "r²SCAN", "starting_structure": "a calculated one from the Alexandria database"}, "ground_state": {"method": "r²SCAN", "program": "our DFT code", "energy_above_hull_meV_per_atom": 25, "magnetic_order": "none"}, "run_times": {"this_property": ["Our DFT code, r²SCAN single point with density of states (8 atoms, 320 k-points, 2,890-point k-mesh for the density of states): 26 s on 16 vCPUs (Intel Xeon)."]}}